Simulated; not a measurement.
{"formula": "Hf2Pd2InSb", "space_group": "I-42d", "property": "Bader charges", "method": {"name": "r²SCAN, with Bader's analysis of the density", "program": "our DFT code", "known_error": "In our tests on over 100 crystals, our DFT code's and VASP's mean charges of an element differed by 0.01 e in the median, and by about 0.3 e at most, in perchlorates, where our DFT code's match a calculation with all the electrons."}, "notes": ["A Bader charge is not an oxidation state: in a salt it's usually smaller, and in an alloy it also counts how the atoms share the space.", "Our own script averages the atoms' charges, and gives any maximum of the density on a bond between two like atoms of a non-metal or metalloid to those atoms.", "The values leave out spin–orbit coupling.", "The remaining notes are on the crystal's structure and ground state.", "In an intermetallic compound, boride, carbide or silicide of a transition metal, the gap in r²SCAN can be too wide as well as too narrow."], "values": {"mean_charges_e": {"Hf": 1.7, "Pd": -1.47, "In": -0.1, "Sb": -0.37}, "mean_basin_volumes_Å3": {"Hf": 15.7, "Pd": 23.0, "In": 22.9, "Sb": 26.4}}, "structure": {"cell": {"a": 6.318, "c": 12.691}, "sites": [["Hf", "8c", 0, 0, 0.2449], ["Pd", "8d", 0.2566, 0.25, 0.125], ["In", "4a", 0, 0, 0], ["Sb", "4b", 0, 0, 0.5]], "relaxed_in": "r²SCAN", "starting_structure": "a calculated one from the Open Quantum Materials Database"}, "ground_state": {"method": "r²SCAN", "program": "our DFT code", "energy_above_hull_meV_per_atom": 0, "magnetic_order": "none"}, "run_times": {"this_property": ["Our DFT code, r²SCAN single point with Bader charges (12 atoms, 147 k-points): 81 s on 4 vCPUs (AMD EPYC)."]}}